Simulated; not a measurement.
{"formula": "Ag(NO3)2", "space_group": "P2_1/c", "property": "dielectric response", "method": {"name": "r²SCAN+rVV10 finite displacements for the vibrations and the Born charges, by forces and Berry phases, and HSE06 perturbation theory for the electronic permittivity, at 0 K, in its magnetic order", "program": "dft", "known_error": "In our tests of this method on magnetic insulators in which HSE06 gave a value, most of them with a U, the electronic permittivity was typically 5% from the measured one (12 crystals, whose mean errors reached 10%), and the static one typically 7% (15, many measured at room temperature, whose mean errors reached 21%), but no tested crystal was made of layers or chains or had a moment on a 4d or 5d metal."}, "notes": ["Perturbation theory here doesn't take r²SCAN with spin, so the electronic permittivity is HSE06's, on the same structure.", "The indices and the reflectance, at normal incidence, hold well below the gap and above the vibrations, and the polarisability is by Clausius and Mossotti's relation. A single permittivity is a mean over directions, and the single index and the reflectance follow from the mean electronic permittivity. The principal indices are listed lowest first, and the birefringence is their spread.", "Tensors have x along a and y in the plane of a and b, and a Born tensor is that of the atom at its site's listed position, with a row for each direction of the field. An element's sites are numbered in the structure's order.", "The listed frequencies are harmonic, at Γ and transverse, with each degenerate set given once. Stability away from Γ wasn't calculated.", "The remaining notes are on the crystal's structure and ground state.", "Without a U, the gap in r²SCAN+rVV10 of a compound with moments on an open d shell can be several times too narrow.", "r²SCAN+rVV10 can choose the wrong magnetic order, or give one to a crystal that really has none."], "caution": "Some of these results are doubtful; see the notes after them.", "structure": {"cell": {"a": 4.392, "b": 6.336, "c": 8.26, "beta": 108.83}, "sites": [["Ag", "2a", 0, 0, 0], ["N", "4e", 0.3088, 0.1845, 0.3295], ["O", "4e", 0.0336, 0.2069, 0.2173], ["O", "4e", 0.3751, 0.198, 0.9608], ["O", "4e", 0.5053, 0.058, 0.3141]], "relaxed_in": "r²SCAN+rVV10", "starting_structure": "a guess, made by putting other elements into another crystal's structure, and relaxing or resizing it with learned potentials"}, "values": {"static_permittivity": 6.26, "electronic_permittivity": 3.81, "ionic_permittivity": 2.45, "refractive_index": 1.95, "principal_refractive_indices": [1.784, 1.938, 2.119], "birefringence": 0.335, "reflectance_below_the_gap": 0.104, "electronic_polarisability_Å3_per_formula_unit": 12.6, "static_permittivity_tensor": [[4.33, 0, -0.85], [0, 6.24, 0], [-0.85, 0, 8.21]], "electronic_permittivity_tensor": [[3.29, 0, -0.36], [0, 3.76, 0], [-0.36, 0, 4.38]], "born_charges_e": [{"site": "Ag", "mean": 2.32, "tensor": [[2.02, 0.35, -0.35], [0.77, 2.35, 0.65], [-0.89, -0.01, 2.6]]}, {"site": "N", "mean": 2.35, "tensor": [[1.36, -1.2, -0.46], [0.59, 1.72, 2.56], [2.24, 0.62, 3.96]]}, {"site": "O1", "mean": -1.11, "tensor": [[-0.65, 0.23, -0.17], [-0.27, -0.6, -1.06], [-1.16, -0.27, -2.08]]}, {"site": "O2", "mean": -1.32, "tensor": [[-0.64, -0.4, 0.46], [0, -1.25, 1.52], [-0.26, 1.1, -2.09]]}, {"site": "O3", "mean": -1.08, "tensor": [[-1.08, 0.98, 0.34], [0.38, -1.05, -0.71], [-0.37, -0.21, -1.09]]}], "infrared_active_frequencies_cm-1": [53, 91, 93, 101, 127, 137, 146, 178, 189, 192, 206, 244, 259, 310, 320, 735, 739, 740, 745, 781, 783, 1057, 1059, 1209, 1244, 1486, 1493], "permittivity_that_each_adds": [0.03, 0.05, 0.08, 0.06, 0.05, 0.21, 0.03, 0.01, 0.04, 0.03, 0.03, 0.64, 0.4, 0.0, 0.07, 0.0, 0.0, 0.01, 0.0, 0.01, 0.01, 0.0, 0.01, 0.44, 0.16, 0.06, 0.03], "other_optical_frequencies_cm-1": [101, 103, 114, 140, 155, 167, 170, 190, 205, 226, 243, 267, 724, 729, 734, 735, 784, 785, 1056, 1058, 1235, 1344, 1496, 1503], "highest_polar_longitudinal_frequency_cm-1": 1529}, "ground_state": {"method": "r²SCAN+rVV10", "program": "dft", "energy_above_hull_meV_per_atom": 0, "magnetic_order": "ferromagnetic", "kind_of_order_is_decided_in_this_method": false}, "notes_on_the_results": {"notes": ["Light that passes straight through the layers has indices of 1.938 and 2.118, which differ by 0.180.", "For a field straight across the layers the static permittivity is 4.21. Of the 2.45 that the ions add to the mean permittivity, 0.64 comes from the vibration at 244 cm⁻¹ (kinetic energy 49% O, 38% Ag and 14% N), 0.44 from that at 1209 cm⁻¹ (71% N and 29% O) and 0.40 from that at 259 cm⁻¹ (53% O, 32% Ag and 14% N). The lowest vibration that adds 0.1 or more is at 137 cm⁻¹ (60% O and 33% Ag), and adds 0.21. The polar vibrations' mean frequency, weighted by what each adds and taken over inverse squares, is 215 cm⁻¹. That leaves out those under 93 cm⁻¹, which together add only 0.08.", "The lowest optical vibration's kinetic energy is 73% Ag and 26% O, and the highest one's 66% N and 34% O.", "Where the gap without exact exchange is narrow or closed, as it is here, HSE06's electronic permittivity can be far off.", "The structure's symmetry forbids piezoelectricity.", "A comparison in PBEsol, with a U of 5 eV on Ag, without dispersion forces, on the crystal relaxed again, gave no result. In PBEsol+U the crystal has no gap, so it screens a steady field completely. That relaxation, and any run in PBEsol with phonons or Berry phases, count in this record's times, but not in its values.", "The remaining notes are on the crystal's structure and ground state.", "The magnetic order is undecided, since the lowest states are too close to rank with confidence.", "The gap depends on the order: in r²SCAN+rVV10 and on the same k-points, another state, with opposed spins and no net moment, has a gap that is 0.26 eV wider."]}, "run_times": {"this_property": ["r²SCAN+rVV10 finite-difference Γ-point phonons with their ground state (18 atoms, 108 k-points, spin-polarised): 13 min on 16 vCPUs (Intel Xeon).", "r²SCAN+rVV10 single point with Berry-phase polarisation, 28 runs (18 atoms, 270 k-points, spin-polarised): 20 to 81 s each on 16 vCPUs (Intel Xeon), summing to 28 min.", "HSE06 single point (18 atoms, 40 k-points, spin-polarised): 42 s on 16 vCPUs (Intel Xeon).", "HSE06 DFPT permittivity and Born charges with their ground state (18 atoms, 40 k-points, further k-points of its own for the field's response, spin-polarised): 7.7 min on 32 vCPUs (Intel Xeon).", "PBEsol+U single point, 4 runs (18 atoms, spin-polarised): from 9 s (24 k-points, light settings) to 14 s (54 k-points) on 4 vCPUs (AMD EPYC), summing to 42 s.", "PBEsol+U search for the lowest filling of the orbitals, 2 runs (18 atoms, spin-polarised, light settings): 6 s (16 k-points) and 6 s (12 k-points) on 4 vCPUs (AMD EPYC).", "PBEsol+U relaxation, 3 runs (18 atoms, spin-polarised): from 17 s (162 k-points, 2 steps) to 30 s (90 k-points, 13 steps) on 16 vCPUs (AMD EPYC), summing to 76 s.", "PBEsol+U single point with band energies, 3 runs (18 atoms, 360 k-points, spin-polarised): from 19 s (bands at 21 k-points) to 33 s (bands at 278 k-points) on 16 vCPUs, summing to 72 s.", "Together these used 16 vCPU-hours."]}}